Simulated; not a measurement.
{"formula": "Cs2TeI6", "space_group": "Fm-3m", "property": "an insulator's quasiparticle gap, as photoemission measures it", "method": {"name": "G₀W₀, starting from the crystal as relaxed in r²SCAN+rVV10", "program": "dft", "settings": {"start": "PBE"}, "as_run": ["G₀W₀ from PBE, by the DFT code, on the structure that r²SCAN+rVV10 relaxed in the DFT code, with the screening's full dependence on frequency and without spin–orbit coupling or phonons."], "by_quantity": ["band gap, least direct gap: G₀W₀ from PBE"], "in_general": "One step of many-body perturbation theory corrects a starting functional's band edges for screened exchange and correlation. Excitons, phonons and spin–orbit coupling, which usually lower absorption edges, are left out. Started from r²SCAN it averaged 0.1 eV above 24 simple solids' measured gaps, and started from HSE06 0.3, scattering by 0.2. From r²SCAN, shallow filled d levels left gaps too narrow, by 1.4 eV in CuCl and 0.5 in ZnO, probably partly because our basis is incomplete. The DFT code calculates the quasiparticle levels. Our own scripts extrapolate them in plane waves and k-points, interpolate the corrections onto the crystal's denser bands, and for heavy atoms may estimate spin–orbit coupling from its effect in r²SCAN.", "caveats": ["One step of GW depends on its start. From PBE it usually leaves gaps too narrow, most with shallow filled d levels, or where it more than doubles PBE's gap."]}, "notes": ["G₀W₀ from PBE, by the DFT code, on the structure that r²SCAN+rVV10 relaxed in the DFT code, with the screening's full dependence on frequency and without spin–orbit coupling or phonons."], "caution": "Some of these results are doubtful; see the notes after them.", "structure": {"cell": {"a": 11.683}, "sites": [["Cs", "8c", 0.25, 0.25, 0.25], ["Te", "4a", 0, 0, 0], ["I", "24e", 0.252, 0, 0]], "relaxed_in": "r²SCAN+rVV10", "starting_structure": "a calculated one from the Materials Project"}, "values": {"band_gap_by_G₀W₀_from_PBE_in_eV": 2.09, "least_direct_gap_by_G₀W₀_from_PBE_in_eV": 2.56, "excess_of_the_least_direct_gap_over_the_band_gap_by_G₀W₀_from_PBE_in_eV": 0.48}, "notes_on_the_results": {"notes": ["Band gap by G₀W₀: 2.09 eV, indirect, from W to L. The least direct gap is 2.56 eV, at L. In r²SCAN+rVV10 the valence-band top lies elsewhere, at Γ. G₀W₀ puts the band there 0.22 eV below its own top.", "In PBE, G₀W₀'s two edge states lie 1.35 eV apart. With bare exact exchange in place of PBE's exchange and correlation they would lie 5.6 eV apart, so screening takes back 3.5 eV. The quasiparticles' weights Z are 0.74 at the top and 0.76 at the bottom.", "Convergence: 27 k-points, with the screening and the empty bands cut off at 100 eV, give an unconverged 2.16 eV. Extrapolating the mesh, from 16 and 27 points, changes that by −0.05 eV. Extrapolating the basis, by runs with harder PAW files and cutoffs of up to 260 eV on a coarser mesh, and by a remainder that is fitted to higher cutoffs in small cells, changes it by −0.02 eV. An edge lies between the mesh's points, where the correction is interpolated. The numerical error is about ±0.12 eV, mostly from carrying the basis's effect from the coarser mesh to the edge states.", "Spin–orbit coupling narrows r²SCAN's gap by 0.22 eV."], "on_the_method": {"caveats": ["An edge lies between the mesh's points, where the correction is interpolated. The numerical error is about ±0.12 eV, mostly from carrying the basis's effect from the coarser mesh to the edge states."], "uncertainty_of_the_calculation": {"band gap": "0.12 eV"}}}, "run_times": {"this_calculation": ["G₀W₀@PBE quasiparticle energies with their ground state, 4 runs (9 atoms): from 36 s (1 k-point, 973 bands, 100 eV screening cutoff) to 19 min (1 k-point, 1,987 bands, 165 eV screening cutoff) on 4 vCPUs (Intel Xeon), summing to 25 min.", "G₀W₀@PBE quasiparticle energies with their ground state, 2 runs (9 atoms): 2.4 min (3×3×3 k-mesh, 973 bands, 100 eV screening cutoff) and 3.3 min (1 k-point, 3,863 bands, 260 eV screening cutoff) on 16 vCPUs (AMD EPYC).", "r²SCAN+rVV10 single point with band energies (9 atoms, 3×3×3 k-mesh, bands at 4 k-points): 7 s on 4 vCPUs (Intel Xeon).", "r²SCAN single point, 2 runs (9 atoms): 7 s (3×3×3 k-mesh) and 9 s (5×5×5 k-mesh) on 4 vCPUs (Intel Xeon).", "r²SCAN single point with band energies, 3 runs (9 atoms, 3×3×3 k-mesh): from 9 s (bands at 15 k-points) to 11 s (bands at 22 k-points) on 4 vCPUs (Intel Xeon), summing to 30 s.", "r²SCAN+SOC single point with band energies (9 atoms, 3×3×3 k-mesh, with a search for the band edges over many further k-points): 29 s on 16 vCPUs (Intel Xeon).", "Together these used 3.4 vCPU-hours."]}}